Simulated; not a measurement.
{"subject": "Diffusion of one Mo adatom on one layer of pseudomorphic Cu on Pt(111)", "series": ["Adatoms on one layer of pseudomorphic Cu on Pt(111), in which the adatom changes", "Mo adatoms on Pt(111), with a pseudomorphic cap beneath them, in which the cap changes"], "substrate": "The cell has Cu₁₆Pt₄₈ and one adatom, in 11.10 × 11.10 Å at 60°, and is 22.3 Å high. It was cut from the fcc crystal (a = 3.926 Å in r²SCAN+rVV10), with close-packed rows along x, and its lowest 32 atoms are held. The added element's arrangement is a chosen model, begun on the sites that continue the metal's own stacking, and wasn't compared with others, such as mixed, clustered or misfitted ones. The clean slab was relaxed in each semilocal method, also from one random shake, which found nothing lower by over 0.02 eV. No other reconstruction was tried, whatever the real face does.", "method": {"r²SCAN+rVV10": "Plane-wave PAW in the DFT code, with a cutoff of 570 eV (the middle of a smooth one), 3 × 3 k-points centred on Γ, Gaussian smearing of 0.15 eV extrapolated to zero, and a dipole correction. Spin is collinear, with a free moment. Each site and saddle is converged to 0.03 eV/Å on DFT's own forces, and each saddle's DFT curvature along its path is negative or nearly zero, unless a doubt says otherwise. Forces had an SCF tolerance of 1e-6 eV an atom, which is looser than the default. Each energy had the default, and the program's search for lower electronic states.", "PBEsol": "Converged in the same way at its own lattice constant (-0.2%), with a cutoff of 420 eV. Its points began at r²SCAN+rVV10's, and it had no search of its own for other sites or paths.", "RPBE": "Converged in the same way at its own lattice constant (+1.7%), with a cutoff of 420 eV. Its points began at r²SCAN+rVV10's, and it had no search of its own for other sites or paths.", "search": "The learned potential PET-MAD-S v1.6.0, corrected to this case's 21 r²SCAN+rVV10 points, proposed the structures. From 6 unlike places it found 1 site and traced 1 path between sites. Exchange with the surface's atoms isn't covered. Every energy here is DFT's, but which sites a saddle joins, and the stability of each point in other directions, rest on that corrected potential.", "left_out": "The energies have no zero-point or thermal part, and no spin–orbit coupling. The cell is neutral, and the surface has no defects but those named."}, "known_errors": ["No measurement on a strained, capped, alloyed or partly covered metal was compared. Against 87 measured barriers on flat faces, mostly of metals, r²SCAN+rVV10's median error is 26% (0.08 eV), more often too high than too low, which misses our mark of 20%. Between cases that share an adatom or a substrate and differ by over 0.1 eV, it has the right order in 169 of 186 pairs, with a mean error of 47% of the mean difference. The measurements have errors too, and those of different laboratories sometimes differ severalfold. On the 67 that all three have, the median errors are 25% in r²SCAN+rVV10, 26% in PBEsol and 19% in RPBE.", "Against 26 measured adsorption energies of metal atoms, nearly all on metals, r²SCAN+rVV10's median error is 26% (0.53 eV; always guessing the measured median gives 15%), and it binds too strongly in 21. That misses our mark of 10%.", "A harder search from other starts, begun on another potential, was made for 24 random cases of this sort. It changed none of 31 barriers by over 0.03 eV, and 2 more had a value in only one of the searches. Rearranged structures are only met by chance, and it met one over 0.1 eV below the usual search's lowest in 1 of those cases. In one its lowest site was 1.6 eV (20%) higher.", "In 15 random cases on flat metals, two more layers with a finer k-mesh and more vacuum changed barriers by a mean of 0.01 eV (2% of their mean size) and at most 0.03 eV, and adsorption energies by a mean of 0.04 eV (1% or less of their mean size) and at most 0.14 eV. In 1 case the larger cell gave no barrier. In one more the two cells' lowest sites were unlike structures, 2.8 eV apart.", "In 11 random cases on flat metals, a wider cell changed barriers by a mean of 0.01 eV (3% of their mean size) and at most 0.07 eV, and adsorption energies by a mean of 0.04 eV (1% of their mean size) and at most 0.11 eV. In one more the two cells' lowest sites were unlike structures, 1.1 eV apart."], "meanings": "An adsorption energy is from the clean slab and the free atom, and is negative where the atom binds. A barrier for hopping is the highest saddle on the lowest route that was found from the adatom's lowest site to a copy of it, less that site's energy. A structure counts as rearranged, and not as a site, if an atom of the slab has left its place, or if the adatom lies over 2 Å below where it would touch the slab from above (by covalent radii).", "doubts": ["Some of these results are doubtful; see the notes after them."], "energies_eV": {"adsorption energy": {"r²SCAN+rVV10": -3.107, "PBEsol": -4.046, "RPBE": -2.514}, "adsorption energy in the rearranged structure": {"r²SCAN+rVV10": -4.194}}, "not_found": ["r²SCAN+rVV10 has no barrier for hopping in the easiest direction, as the paths that were tried lead down into a rearranged structure."], "agreement_between_methods": ["The adsorption energy spans 1.532 eV among these 3 methods, or 48% of their mean size.", "They agree on the sign of each energy that more than one of them gives."], "sites_and_saddles_in_r²SCAN+rVV10": {"lowest site": {"nearest_neighbours_A": "1 Pt at 2.39, 1 Cu at 2.42, 2 Cu at 2.43", "height_over_the_clean_slab's_outermost_atom_A": 0.27, "most_displaced_atom_of_the_slab": "Cu, by 0.96 Å, with its neighbours 2 Cu at 2.31, 1 Mo at 2.42, 2 Pt at 2.57 Å", "adatom's_Bader_charge_e": 0.71, "adatom's_Hirshfeld_moment_muB": 2.11, "cell's_moment_muB": 8.35, "change_in_the_work_function_eV": 0.09, "atoms_around_the_adatom_A": "Mo 0.00 0.00 0.00; Pt 0.00 0.14 -2.38; Cu 0.00 -2.41 -0.13; Cu 2.04 1.32 -0.11; Cu -2.04 1.32 -0.11; Cu 2.59 -1.33 -0.20; Cu -2.60 -1.33 -0.20; Cu 0.00 3.19 -0.22; Pt 1.38 -2.26 -2.29; Pt -1.38 -2.26 -2.29; Pt 2.78 0.14 -2.29; Pt -2.78 0.14 -2.29; Pt 1.39 2.53 -2.29; Pt -1.39 2.53 -2.29"}, "rearranged structure": {"energy_over_the_lowest_site_eV": -1.086, "nearest_neighbours_A": "1 Pt at 2.55, 2 Pt at 2.66, 1 Cu at 2.66, 2 Cu at 2.82, 2 Cu at 2.84, 2 Cu at 2.90", "height_over_the_clean_slab's_outermost_atom_A": 0.08, "most_displaced_atom_of_the_slab": "Cu, by 2.83 Å, with its neighbours 2 Cu at 2.31, 1 Mo at 2.66, 1 Cu at 2.75 Å", "adatom's_Bader_charge_e": 0.81, "adatom's_Hirshfeld_moment_muB": 2.02, "cell's_moment_muB": 3.89, "change_in_the_work_function_eV": -0.09, "atoms_around_the_adatom_A": "Mo 0.00 0.00 0.00; Pt 1.29 -0.74 -2.07; Pt -1.50 -0.73 -2.08; Pt -0.11 1.66 -2.08; Cu 1.88 -1.09 1.55; Cu 1.31 2.50 -0.06; Cu -1.51 -2.39 -0.06; Cu 1.17 -2.58 -0.07; Cu 2.82 0.28 -0.07; Cu -2.90 0.08 -0.07; Cu -1.52 2.47 -0.07; Pt 2.66 1.70 -2.14; Pt -0.14 -3.15 -2.14; Pt -2.90 1.67 -2.11"}}, "clean_surface": {"work_function_eV": {"r²SCAN+rVV10": 4.71, "PBEsol": 4.73, "RPBE": 4.43}, "top_layer's_d_band_centre_from_the_Fermi_level_eV": {"r²SCAN+rVV10": {"Cu": -2.01}}}, "free_atom": {"moment_muB": {"r²SCAN+rVV10": 6.0, "PBEsol": 6.0, "RPBE": 6.0}}, "notes_on_the_results": {"doubts": ["The search met a structure in which the atom has gone beneath the surface, or displaced or reacted with its atoms, and which is 1.09 eV lower in r²SCAN+rVV10. So any barriers are those of a metastable adatom, and the barrier to that structure, which wasn't calculated, may be lower.", "At the lowest site one of the slab's atoms has moved by 1.0 Å, so the adatom is partly embedded or the surface has buckled under it.", "For the clean slab, the program warned in r²SCAN+rVV10 that it couldn't rule out a lower magnetic state.", "The methods give the adatom unlike spins at its lowest site, with 2.1 μB in r²SCAN+rVV10, 0.0 μB in PBEsol and 1.0 μB in RPBE."]}, "run_times": ["r²SCAN+rVV10 relaxation of a bulk metal in the DFT code (1 atoms): 10 s on 8 vCPUs (AMD EPYC).", "r²SCAN+rVV10 relaxation of a clean slab (64 atoms): 1,354 s on 16 vCPUs (AMD EPYC).", "search for sites and paths on the learned potential PET-MAD-S v1.6.0 (65 atoms): 322 s on 8 vCPUs (AMD EPYC).", "r²SCAN+rVV10 single points that steer the search in the DFT code, 2 runs (65 atoms): 22 to 24 s each on one H100.", "search for sites and paths on the learned potential PET-MAD-S v1.6.0, corrected to the DFT points so far, 4 runs (65 atoms): 324 to 593 s each on 8 vCPUs (AMD EPYC).", "r²SCAN+rVV10 points that settle a minimum, and its search for lower states, in the DFT code, 3 runs (65 atoms): 74 to 144 s each on one H100.", "r²SCAN+rVV10 single point of a clean slab, with the search for lower states, in the DFT code (64 atoms): 3,303 s on 16 vCPUs (Intel Xeon).", "r²SCAN+rVV10 states of a free atom in the DFT code (1 atoms): 34 s on 8 vCPUs (AMD EPYC).", "PBEsol relaxation of a bulk metal in the DFT code (1 atoms): 7 s on 8 vCPUs (AMD EPYC).", "PBEsol relaxation of a clean slab, 2 runs (64 atoms): 18 to 202 s each on 16 vCPUs (AMD EPYC).", "PBEsol single point of a clean slab, with the search for lower states, in the DFT code (64 atoms): 336 s on 16 vCPUs (Intel Xeon 6975P-C).", "PBEsol states of a free atom in the DFT code (1 atoms): 10 s on 8 vCPUs (AMD EPYC).", "PBEsol points that settle a minimum, and its search for lower states, in the DFT code (65 atoms): 44 s on one H100.", "RPBE relaxation of a bulk metal in the DFT code (1 atoms): 8 s on 8 vCPUs (AMD EPYC).", "RPBE relaxation of a clean slab, 2 runs (64 atoms): 21 to 214 s each on 16 vCPUs (AMD EPYC).", "RPBE single point of a clean slab, with the search for lower states, in the DFT code (64 atoms): 419 s on 16 vCPUs (AMD EPYC 9755).", "RPBE states of a free atom in the DFT code (1 atoms): 9 s on 8 vCPUs (AMD EPYC).", "RPBE points that settle a minimum, and its search for lower states, in the DFT code (65 atoms): 60 s on one H100."]}